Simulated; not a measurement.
{"formula": "Sr3Ag3In8", "space_group": "Immm", "property": "electric field gradients and quadrupole couplings", "method": {"name": "r²SCAN", "program": "dft", "known_error": "In our tests on 74 crystals, 83 quadrupole couplings of various elements lay typically 10% from the measured ones, and within 25% four times in five, though small ones can be far off."}, "notes": ["The gradients are for atoms at rest. Vzz is the tensor's principal value of largest size. A coupling is the size of eQVzz/h, for the isotope's tabulated quadrupole moment Q (Stone, IAEA, INDC(NDS)-0833, 2021). A site's number counts its element's sites in the structure's order.", "Spin–orbit coupling is left out, which can move the gradients at and beside In. In our tests it moved some heavy elements' by next to nothing, and Bi's in Bi₂Se₃ by over half."], "caution": "Some of these results are doubtful; see the notes after them.", "structure": {"cell": {"a": 4.799, "b": 10.915, "c": 13.82}, "sites": [["Sr", "2a", 0, 0, 0], ["Sr", "4i", 0, 0, 0.3038], ["Ag", "2d", 0.5, 0, 0.5], ["Ag", "4h", 0, 0.1846, 0.5], ["In", "8l", 0, 0.2883, 0.1297], ["In", "8l", 0, 0.3642, 0.3427]], "relaxed_in": "r²SCAN", "starting_structure": "a calculated one from the Alexandria database"}, "values": {"sites": {"Sr1": {"Vzz_1e21_V_per_m2": -1.29, "asymmetry": 0.12, "isotope": "87Sr", "quadrupole_coupling_size_MHz": 9.48, "highest_NQR_line_MHz": 1.58}, "Sr2": {"Vzz_1e21_V_per_m2": 1.87, "asymmetry": 0.19, "isotope": "87Sr", "quadrupole_coupling_size_MHz": 13.8, "highest_NQR_line_MHz": 2.29}, "Ag1": {"Vzz_1e21_V_per_m2": -1.92, "asymmetry": 0.42}, "Ag2": {"Vzz_1e21_V_per_m2": 1.49, "asymmetry": 0.75}, "In1": {"Vzz_1e21_V_per_m2": 7.31, "asymmetry": 0.68, "Vzz_axis": "at 44° to its shortest bond (to Ag)", "isotope": "115In", "quadrupole_coupling_size_MHz": 137, "highest_NQR_line_MHz": 21.9}, "In2": {"Vzz_1e21_V_per_m2": 4.67, "asymmetry": 0.92, "Vzz_axis": "at 81° to its shortest bond (to Ag)", "isotope": "115In", "quadrupole_coupling_size_MHz": 87.1, "highest_NQR_line_MHz": 13.5}}}, "ground_state": {"method": "r²SCAN", "program": "dft", "energy_above_hull_meV_per_atom": 12, "magnetic_order": "none"}, "notes_on_the_results": {"notes": ["By Löwdin's projections, In1's p orbital along the axis of Vzz holds 0.68 electrons, and the two across it 0.79 each on average; In2's p orbital along the axis of Vzz holds 0.69 electrons, and the two across it 0.76 each on average. These counts move charge from anions to cations, so they compare only between sites with like neighbours, and to about 0.03 electron. In our tests an imbalance of under 0.2 electron followed the gradient poorly.", "At Sr1, Sr2, Ag1 and Ag2, a coarser mesh of k-points may change the gradient by up to a quarter, or by 0.04 × 10²¹ V/m² where it is small.", "Where the asymmetry is near 1, Vzz's sign and axis say little."]}, "run_times": {"this_property": ["r²SCAN single point with electric field gradients, 2 runs (14 atoms): 13 s (288 k-points) and 24 s (640 k-points) on 16 vCPUs (AMD EPYC).", "r²SCAN single point (14 atoms, 288 k-points): 19 s on 16 vCPUs (AMD EPYC).", "Together these used 15 vCPU-minutes."]}}